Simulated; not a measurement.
{"series": "Sharp joins with NiSi(010)", "what_changes": "the other conductor, and with it the match of the lattices", "about": "These values are gathered from the members' own records, and the series may have further members that aren't given here. A pair of members is compared in the methods that have both. The methods disagree on it if two put it in opposite orders, each by more than any stated margin, and it's otherwise too close to tell if one is within that margin. Signs are counted likewise. A percentage is null where the mean size is within the margin. Agreement between methods doesn't show that they're right.", "quantities": [{"quantity": "the specific resistance at 300 K, in fΩ m²"}, {"quantity": "the work of adhesion (the least, where several interfaces were parted), in J/m²", "methods_and_checks": ["Plane-wave DFT, at 0 K, with the other methods as single points. Works of adhesion missed our lab check, on 12 similar pairs, nearly all with Cu. Clean cells at 0 K differed from the measurements, most of which were made hot, by 99% of their size on average (10 too high)."], "members": [{"member": "Cu(111)", "note": "16:3 cells of Cu:NiSi, with their closest rows 9° apart and strains of up to 2.4%.", "r²SCAN": 2.72, "PBEsol": 2.91, "RPBE": 2.0}, {"member": "Al(111)", "note": "4:1 cells of Al:NiSi, with their closest rows 14° apart and strains of up to 2.2%.", "r²SCAN": 2.56, "PBEsol": 2.75, "RPBE": 2.1}, {"member": "Al-terminated CuAl2(110)", "note": "4:3 cells of CuAl2:NiSi, with their closest rows 13° apart and strains of up to 2.5%.", "r²SCAN": 2.31, "PBEsol": 2.54, "RPBE": 1.79}, {"member": "Al3Sc(111)", "note": "2:2 cells of Al3Sc:NiSi, with their closest rows 14° apart and strains of up to 1.9%.", "r²SCAN": 2.67, "PBEsol": 2.88, "RPBE": 2.19}, {"member": "Co(0001)"}, {"member": "CoAl(110)"}, {"member": "Ir(111)", "note": "13:3 cells of Ir:NiSi, with their closest rows 3° apart and strains of up to 2.6%.", "r²SCAN": 4.27, "PBEsol": 4.45, "RPBE": 3.49}, {"member": "IrAl(110)", "note": "4:9 cells of NiSi:IrAl, with their closest rows 9° apart and strains of up to 1.9%.", "r²SCAN": 3.14, "PBEsol": 3.33, "RPBE": 2.55}, {"member": "Mo(110)", "note": "12:3 cells of Mo:NiSi, with their closest rows 22° apart and strains of up to 1.0%.", "r²SCAN": 3.95, "PBEsol": 4.19, "RPBE": 3.33}, {"member": "MoSi2(110)", "note": "5:8 cells of NiSi:MoSi2, with their closest rows 2° apart and strains of up to 2.4%.", "r²SCAN": 3.14, "PBEsol": 3.42, "RPBE": 2.62}, {"member": "N-terminated TiN(111)", "note": "15:4 cells of TiN:NiSi, with their closest rows of metal or Si atoms 6° apart and strains of up to 3.0%.", "r²SCAN": 2.45, "PBEsol": 2.88, "RPBE": 1.71}, {"member": "N-terminated rock-salt TaN(111)", "note": "10:3 cells of TaN:NiSi, with their closest rows of metal or Si atoms 7° apart and strains of up to 1.7%. At the TaN's face with the upper NiSi, 2 of the outer plane's 10 Ta atoms in a repeat lie 2.1 to 2.2 Å out from their sites, beyond the outer N plane's mean height. Its work is counted to the lower of two forms of the bare TaN, rebuilt or as cut, and so needn't be that of a quick cleavage. No cut within the TaN was tried, and one may be weaker.", "r²SCAN": 1.6, "PBEsol": 1.81, "RPBE": 1.01}, {"member": "NiAl(110)", "note": "3:8 cells of NiSi:NiAl, with their closest rows 6° apart and strains of up to 2.8%.", "r²SCAN": 2.62, "PBEsol": 2.81, "RPBE": 2.05}, {"member": "Rh(111)", "note": "23:5 cells of Rh:NiSi, with their closest rows 3° apart and strains of up to 0.4%.", "r²SCAN": 4.11, "PBEsol": 4.36, "RPBE": 3.36}, {"member": "RhAl(110)", "note": "4:9 cells of NiSi:RhAl, with their closest rows 9° apart and strains of up to 2.1%.", "r²SCAN": 3.04, "PBEsol": 3.25, "RPBE": 2.45}, {"member": "Ru(0001)", "note": "13:3 cells of Ru:NiSi, with their closest rows 3° apart and strains of up to 2.8%.", "r²SCAN": 4.29, "PBEsol": 4.57, "RPBE": 3.56}, {"member": "RuAl(110)", "note": "9:4 cells of RuAl:NiSi, with their closest rows 9° apart and strains of up to 2.0%.", "r²SCAN": 4.17, "PBEsol": 4.37, "RPBE": 3.44}, {"member": "Si-terminated CoSi2(111)", "note": "9:4 cells of CoSi2:NiSi, with their closest rows 14° apart and strains of up to 2.3%.", "r²SCAN": 2.56, "PBEsol": 2.72, "RPBE": 1.98}, {"member": "Si-terminated NiSi2(111)", "note": "4:9 cells of NiSi:NiSi2, with their closest rows 13° apart and strains of up to 1.7%.", "r²SCAN": 2.13, "PBEsol": 2.35, "RPBE": 1.64}, {"member": "Ta(110)", "note": "11:3 cells of Ta:NiSi, with their closest rows 7° apart and strains of up to 0.8%.", "r²SCAN": 4.14, "PBEsol": 4.23, "RPBE": 3.46}, {"member": "Ta-terminated rock-salt TaN(111)", "note": "10:3 cells of TaN:NiSi, with their closest rows of metal or Si atoms 7° apart and strains of up to 1.7%. These values are for the TaN's ideal Ta face. The lowest form that we found with N moved out from beneath such a face (2 N, where each plane has 10 sites) is 0.24 J/m² lower in r²SCAN (6% of that interface's work). Parting that form where it has such N takes 3.47 J/m² in r²SCAN, counted to bare TaN that keeps the moved N, and not to the ideal bare face, which mostly lies higher. Some atoms of a conductor's face have also moved by over 1 Å in it.", "r²SCAN": 4.23, "PBEsol": 4.48, "RPBE": 3.61}, {"member": "Ti(0001)", "note": "1:4 cells of NiSi:Ti, with their closest rows 13° apart and strains of up to 2.7%. The first layers of the lower NiSi and the upper Ti interlock, with mean heights under 0.5 Å apart, so that interface has one mixed layer.", "r²SCAN": 4.45, "PBEsol": 4.61, "RPBE": 3.85}, {"member": "Ti-terminated TiN(111)", "note": "15:4 cells of TiN:NiSi, with their closest rows of metal or Si atoms 6° apart and strains of up to 3.0%.", "r²SCAN": 4.16, "PBEsol": 4.41, "RPBE": 3.58}, {"member": "TiN(001)", "note": "5:16 cells of NiSi:TiN, with their closest rows of metal or Si atoms 3° apart and strains of up to 2.4%.", "r²SCAN": 1.25, "PBEsol": 1.39, "RPBE": 0.74}, {"member": "WSi2(110)", "note": "5:8 cells of NiSi:WSi2, with their closest rows 2° apart and strains of up to 2.2%.", "r²SCAN": 3.26, "PBEsol": 3.5, "RPBE": 2.72}]}]}